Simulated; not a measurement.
{"subject": "Segregation of W in place of Si to the (110) twin boundary of NiSi (MnP type)", "series": ["Guests in place of Si at the (110) twin boundary of NiSi (MnP type), in which the guest changes", "W in place of Si at the grain boundaries of NiSi (MnP type), in which the boundary changes"], "method": "Plane-wave PAW r²SCAN, at a cutoff of 480 eV, with no spin–orbit coupling, zero-point energy or entropy. The periodic cell has 144 sites and one guest for every 0.68 nm² of the boundary, 8.3 Å from its images. Its size is fixed, and its second boundary, whose atoms are held, is 12.5 Å away. The learned potential PET-MAD proposed forms at the boundary from 42 starts. r²SCAN relaxed 5 of those forms, mostly the likeliest to be lowest. The perfect crystal, in a cell of 96 sites, was searched likewise. Throughout, the perfect crystal included, the guest replaces one Si atom. It may prefer another sort of site, which isn't compared here. A guest beside a vacancy wasn't tried, and a large one may lie lower there. Relaxations ran to 0.015 eV/Å, looser than the program's default, on 6 k-points with a Gaussian smearing of 0.25 eV. Each energy is a single point on 36 k-points, at a smearing of 0.15 eV, with a search for lower electronic states, extrapolated to no smearing. In those the program solves a few k-points and interpolates to the rest, which isn't its default, and the search's trials take a coarser mesh. The other cells' meshes are about as dense. The other methods are such single points on r²SCAN's lowest structures, scaled to their own volume of NiSi: PBEsol (360 eV, lengths × 0.9978) and RPBE (360 eV, lengths × 1.0162). Neighbours are an element's atoms up to 1.25 times as far as its nearest. A segregation energy is a form's energy less that of the guest's lowest form in the perfect crystal, so a negative one means that the boundary binds it. Whether the guest would dissolve or precipitate isn't tested.", "known_errors": "In our tests on 6 cases in conducting compounds, twice the area moved the lowest segregation energy by 0.03 eV on average (3% of the mean size, and at most 0.05 eV), and the change in the work of separation by 0.02 eV on average (2% of the mean size, and at most 0.03 eV). Harder searches on other potentials found a form over 0.05 eV lower, in the bulk or at the boundary, in 1 of 20 random cases, and on the faces in 1 of 20. The wider cells were of NiAl, RuAl and TiN, the searches were in those, ZrN and TaN, and neither had a silicide or an antisite.", "lab_check": "Too few measurements could be compared to pass or fail our segregation energies in conducting compounds. Against the only one, a loosely measured free energy in NiAl, r²SCAN bound the guest too strongly, by 438% of the measured size.", "clean_boundary": {"method": "r²SCAN", "crystal": "MnP type", "disorientation_deg": 66.63, "energy_J_m2": 0.647, "excess_volume_A": -0.05, "work_of_separation_J_m2": 3.24, "roomiest_hole_radius_A": 1.94, "roomiest_hole_radius_in_the_bulk_A": 1.93, "repeat_in_coincidence_cells": 1, "found_by": "A search of 999 trials on interatomic potentials, ranked by the learned PET-MAD, varied the grains' slide, the boundary's number of atoms and its repeat, at the crystal's composition. r²SCAN relaxed the lowest candidates, and this is the lowest of those that ended soundly, or the simplest that ties with it."}, "in_the_perfect_crystal": [{"form": "in place of Si", "r²SCAN": {"site_without_the_guest": {"neighbours": "6 Ni at a mean 2.34 Å and 4 Si at a mean 2.91 Å", "Voronoi_volume_A3": 12.3}, "guest_off_that_site_A": 0.33, "guest_to_neighbours_A": {"Ni": [2.38, 2.38, 2.51, 2.53, 2.53, 2.54], "Si": [2.66, 2.67, 2.86, 3.0, 3.08, 3.1]}, "guest_Voronoi_volume_A3": 13.4, "largest_move_of_the_host_A": 0.29, "guest_Bader_charge_e": 0.79}}], "at_the_boundary": [{"form": "in place of Si, 0.4 Å from the plane (the tightest site)", "such_places_per_nm2": 5.88, "r²SCAN": {"site_without_the_guest": {"neighbours": "7 Ni at a mean 2.44 Å and 3 Si at a mean 2.59 Å", "Voronoi_volume_A3": 11.8}, "guest_off_that_site_A": 0.33, "guest_to_neighbours_A": {"Si": [2.41, 2.54, 2.64], "Ni": [2.45, 2.53, 2.53, 2.56, 2.57, 2.64, 2.74]}, "guest_Voronoi_volume_A3": 12.9, "largest_move_of_the_host_A": 0.29, "guest_Bader_charge_e": 0.64, "segregation_energy_eV": -1.41}}, {"form": "in place of Si, 1.9 Å from the plane", "such_places_per_nm2": 5.88, "r²SCAN": {"site_without_the_guest": {"neighbours": "6 Ni at a mean 2.33 Å and 3 Si at a mean 2.80 Å", "Voronoi_volume_A3": 12.0}, "guest_off_that_site_A": 0.47, "guest_to_neighbours_A": {"Ni": [2.38, 2.43, 2.52, 2.56, 2.57, 2.6, 2.93], "Si": [2.59, 2.71, 2.76, 2.89, 2.94, 2.99, 3.17]}, "guest_Voronoi_volume_A3": 13.1, "largest_move_of_the_host_A": 0.5, "guest_Bader_charge_e": 0.74, "segregation_energy_eV": -0.6}}, {"form": "in place of Si, 1.0 Å from the plane", "such_places_per_nm2": 5.88, "r²SCAN": {"site_without_the_guest": {"neighbours": "5 Ni at a mean 2.30 Å and 3 Si at a mean 2.55 Å", "Voronoi_volume_A3": 12.1}, "guest_off_that_site_A": 0.37, "guest_to_neighbours_A": {"Ni": [2.36, 2.42, 2.45, 2.48, 2.56], "Si": [2.46, 2.63, 2.75, 2.81, 2.96, 3.01]}, "guest_Voronoi_volume_A3": 13.3, "largest_move_of_the_host_A": 0.42, "guest_Bader_charge_e": 0.64, "segregation_energy_eV": -0.6}}, {"form": "in place of Si, 3.3 Å from the plane", "such_places_per_nm2": 5.88, "r²SCAN": {"site_without_the_guest": {"neighbours": "6 Ni at a mean 2.34 Å and 4 Si at a mean 2.88 Å", "Voronoi_volume_A3": 12.2}, "guest_off_that_site_A": 0.49, "guest_to_neighbours_A": {"Ni": [2.43, 2.44, 2.45, 2.59, 2.61, 2.66, 2.91], "Si": [2.55, 2.77, 2.86, 2.88, 2.9, 2.96, 3.07]}, "guest_Voronoi_volume_A3": 13.3, "largest_move_of_the_host_A": 0.53, "guest_Bader_charge_e": 0.76, "segregation_energy_eV": -0.51}}, {"form": "in place of Si, 2.2 Å from the plane (the roomiest site)", "such_places_per_nm2": 5.88, "r²SCAN": {"site_without_the_guest": {"neighbours": "6 Ni at a mean 2.36 Å and 4 Si at a mean 2.88 Å", "Voronoi_volume_A3": 12.5}, "guest_off_that_site_A": 0.46, "guest_to_neighbours_A": {"Ni": [2.38, 2.44, 2.55, 2.57, 2.58, 2.65, 2.88], "Si": [2.76, 2.76, 2.78, 2.8, 2.83, 2.95]}, "guest_Voronoi_volume_A3": 13.4, "largest_move_of_the_host_A": 0.33, "guest_Bader_charge_e": 0.74, "segregation_energy_eV": -0.3}}], "lowest_form": {"segregation_energy_eV": {"r²SCAN": -1.41, "PBEsol": -1.33, "RPBE": -1.32}, "agreement": "The methods agree on the sign. In r²SCAN, PBEsol and RPBE the boundary binds the guest. They span 0.09 eV, or 6% of the largest."}, "cohesion": {"method": "The cell is parted at a cut whose work is within 3% of the least that was found for the clean boundary, by 13 Å of vacuum, with a dipole correction, and relaxed. The change in the work of separation is the guest's energy on the faces less that in its lowest form at the boundary (Rice and Wang's measure), so a positive one strengthens it and a negative one embrittles it. This is ideal brittle parting, with no plasticity, and it matters only as far as the guest gathers there. r²SCAN relaxed 4 of the potential's forms on the faces.", "lab_check": "Too few measurements could be compared to pass or fail our changes to cohesion in conducting compounds. r²SCAN had the right sign for 0 of 2 guests that mechanical tests find to strengthen NiAl's boundaries, or for 2 of 2 with the guest left where the cut finds it. No other compound was checked.", "doubts": ["Some of these results are doubtful; see the notes after them."], "with_the_guest_in_its_lowest_form_on_or_just_under_either_face": {"form": "in place of Si, 1.3 Å beneath the outermost plane of a face that ends in Ni and Si", "r²SCAN": {"site_without_the_guest": {"neighbours": "5 Ni at a mean 2.28 Å and 3 Si at a mean 2.56 Å"}, "guest_off_that_site_A": 1.32, "guest_to_neighbours_A": {"Si": [2.4, 2.42, 2.43, 2.51], "Ni": [2.5, 2.53, 2.72, 2.84, 2.89, 2.99]}, "guest_Voronoi_volume_A3": 15.9, "largest_move_of_the_host_A": 2.28, "guest_Bader_charge_e": 0.36, "change_in_work_function_eV": -0.01, "segregation_energy_eV": -1.54}, "change_in_work_of_separation_eV_per_guest": {"r²SCAN": -0.13, "PBEsol": -0.19, "RPBE": -0.09}, "at_this_coverage": {"r²SCAN": {"J_m2": -0.03, "percent_of_the_clean_work": -0.9}}, "agreement": "The methods agree on the sign. In r²SCAN, PBEsol and RPBE it lowers the work of separation of the boundary. They span 0.10 eV, or 53% of the largest."}, "with_the_guest_left_where_that_cut_finds_it": {"form": "0.2 Å beneath the outermost plane of a face that ends in Ni and Si, with one Si site left empty on the other face", "r²SCAN": {"site_without_the_guest": {"neighbours": "4 Ni at a mean 2.40 Å and 2 Si at a mean 2.50 Å"}, "guest_to_neighbours_A": {"Si": [2.36, 2.42, 2.5, 2.62, 2.89], "Ni": [2.4, 2.56, 2.81, 2.85, 2.92]}, "largest_move_of_the_host_A": 1.21, "guest_Bader_charge_e": 0.43, "change_in_work_function_eV": -0.01, "segregation_energy_eV": -0.76}, "change_in_work_of_separation_eV_per_guest": {"r²SCAN": 0.64, "PBEsol": 0.58, "RPBE": 0.58}, "at_this_coverage": {"r²SCAN": {"J_m2": 0.15, "percent_of_the_clean_work": 4.7}}, "agreement": "The methods agree on the sign. In r²SCAN, PBEsol and RPBE it raises the work of this parting, which isn't the easiest. They span 0.06 eV, or 9% of the largest."}, "notes_on_the_results": {"doubts": ["A form that counts on the faces moves three or more of the host's atoms by over 0.6 Å in this narrow cell, so its energy may depend on the coverage. ", "So its faces are metastable, and the value of a guest that disturbs them is unsure by up to about 0.3 eV."]}}, "structure": {"about": "The lowest form at the boundary, relaxed in r²SCAN, in Å, from the guest outwards. The boundary is normal to z.", "cell": [[5.569, 6.108, 0.0], [-5.569, 6.108, 0.0], [0.0, 0.0, 25.082]], "atoms": "W 0.00 0.00 0.00; Si -1.83 -0.90 1.28; Ni -1.11 1.74 -1.32; Ni 2.41 0.70 0.25; Ni -0.39 -2.48 0.30; Si 1.10 0.79 2.15; Ni 1.65 -1.62 -1.09; Ni -1.13 1.50 1.75; Si 1.08 2.27 -0.79; Ni -0.34 -0.51 -2.57; Ni 1.68 -1.52 1.54; Ni -0.40 -0.68 3.05; Ni -3.07 0.70 0.21; Si -1.56 -2.21 -1.65; Si -2.55 0.12 -2.01; Si 2.92 0.15 -1.99; Si 0.28 1.69 -3.11; Ni -0.42 3.76 0.20; Si 0.21 -2.99 2.52; Si -2.53 2.94 0.69; Si 1.11 -3.85 -0.75; Si 0.16 3.19 2.52; Si 1.13 -1.95 -3.44; Si 3.85 -0.78 1.23; Si -2.54 -3.24 0.66; Ni -3.79 -1.65 -1.07; Ni 2.46 2.46 -2.64; Ni 1.76 0.27 -4.00; Si -1.67 1.04 3.96; Ni -3.93 -1.52 1.58; Ni 2.39 2.46 2.99; Si -1.73 3.93 -1.69; Si -2.64 -1.41 3.55; Ni 1.71 0.33 4.39; Si -1.66 -0.46 -4.45; Ni -1.06 -4.55 -1.11; Si 2.97 -1.39 3.51; Ni -3.19 2.45 -2.67; Ni -1.05 -2.71 -3.94; Si -4.39 0.74 2.16; Ni -3.16 2.48 3.03; Ni -0.99 -4.73 1.54; Ni -1.05 3.37 -3.90; Si -5.28 -0.14 -0.18; Ni -1.07 -2.81 4.45; Si 0.19 -4.43 -3.05; Si 0.19 -1.08 5.31; Ni -0.36 1.23 -5.32; Si 1.15 4.18 -3.39; Ni -3.83 0.28 -3.96; Si 3.92 1.08 3.88; Ni -1.08 3.30 4.46; Si 1.12 2.58 4.92; Si -2.56 1.97 -4.87; Ni -3.86 0.33 4.44; Si 3.93 -0.47 -4.43; Ni -0.38 1.17 5.87; Si 3.02 1.98 -4.87; Ni -0.38 5.57 -2.51; Si 1.11 -3.52 4.93; Ni 2.42 -1.89 -5.35; Ni -0.38 5.47 3.12; Si 1.15 -0.18 -6.25; Si 0.21 -2.60 -5.85; Ni -3.16 -1.88 -5.35; Ni 2.40 -1.82 5.78; Si 0.21 3.51 -5.83; Si -2.58 0.45 6.34; Ni -3.17 -1.82 5.81; Ni -1.05 -0.88 -6.74; Si 2.97 0.45 6.31; Ni -0.36 -4.87 -5.31; Ni 1.73 2.11 -6.77; Si 0.20 5.01 5.35; Ni -1.06 -0.96 7.25; Si -1.66 2.89 6.72; Si -1.64 1.37 -7.22; Si -1.65 -3.23 6.72; Si -4.42 -0.16 -6.22; Ni -0.39 -4.94 5.84; Ni 1.72 2.17 7.22; Si 1.13 -1.68 7.69; Ni 1.73 -4.00 -6.78; Ni 4.52 -0.89 -6.72; Si 0.22 0.74 8.15; Si 3.93 1.37 -7.22; Si -2.55 -2.31 -7.65; Ni 1.72 -3.94 7.22; Ni 2.42 -0.05 -8.15; Si 3.02 -2.30 -7.65; Ni 4.50 -0.95 7.25; Ni -0.37 -3.03 -8.11; Ni -0.37 3.08 -8.10; Si 0.22 -0.81 -8.68; Ni -3.15 -0.05 -8.14; Ni 2.41 0.02 8.59; Si 1.12 4.43 7.70; Ni -0.38 3.00 8.63; Ni -3.16 0.02 8.59; Ni -0.38 -3.11 8.62; Si 1.17 1.67 -9.03; Ni -1.04 0.93 -9.44; Si -1.62 -1.38 9.51; Si 0.21 -5.36 8.14; Si -2.57 2.25 9.16; Si 3.00 2.25 9.16; Ni 1.73 -2.22 -9.57; Si 1.17 -4.44 -9.03; Ni -1.07 0.84 10.06; Si 0.22 5.30 -8.67; Ni 1.73 -2.13 9.92; Si 3.94 -1.38 9.51; Ni 1.72 3.90 -9.57; Ni 4.53 0.93 -9.44; Si -1.61 -2.89 -10.07; Si 1.17 0.16 10.55; Si -1.61 3.22 -10.06; Si -2.55 -0.51 -10.37; Si 3.02 -0.50 -10.37; Ni 1.74 3.98 9.92; Ni 4.50 0.84 10.06; Ni -0.39 -1.14 -10.99; Si 0.24 2.55 10.85; Ni 2.46 1.75 -10.96; Si 0.31 1.04 -11.33; Si 0.24 -3.56 10.85; Si -4.40 0.16 10.55; Ni -0.33 -1.30 11.45; Ni -3.11 1.75 -10.96; Ni 2.40 1.91 11.48; Ni -3.17 1.91 11.48; Ni -0.39 4.96 -10.99; Si 1.11 -2.66 -11.89; Si -2.48 -2.02 11.81; Si 3.09 -2.02 11.81; Si 0.31 -5.07 -11.33; Ni -0.33 4.81 11.45; Ni 1.76 -0.44 -12.29; Si 1.11 3.45 -11.89; Si -1.68 0.39 12.37; Ni -1.03 2.61 -12.31; Ni -1.03 -3.50 -12.31; Ni -3.81 -0.44 -12.29; Si 3.89 0.39 12.37"}, "run_times": ["relaxations with the learned potential PET-MAD, which propose the guest's sites, 3 runs (96 to 144 atoms): 73 to 441 s each on 16 vCPUs (AMD EPYC).", "r²SCAN relaxation, 20 runs (96 to 144 atoms): 98 to 866 s each on 8 vCPUs (AMD EPYC).", "r²SCAN single point, with a search for lower electronic states, in the DFT code, 2 runs (96 atoms): 336 to 741 s each on 8 vCPUs (AMD EPYC).", "PBEsol stresses of the perfect crystal, for its lattice, in the DFT code (8 atoms): 54 s on 16 vCPUs (AMD EPYC).", "PBEsol single point, with a search for lower electronic states, in the DFT code, 2 runs (96 atoms): 165 to 244 s each on 8 vCPUs (AMD EPYC).", "RPBE stresses of the perfect crystal, for its lattice, in the DFT code (8 atoms): 49 s on 16 vCPUs (AMD EPYC).", "RPBE single point, with a search for lower electronic states, in the DFT code, 2 runs (96 atoms): 156 to 273 s each on 8 vCPUs (AMD EPYC).", "r²SCAN single point, with a search for lower electronic states, in the DFT code, 7 runs (144 atoms): 37 to 72 s each on one H200.", "r²SCAN single point, with a search for lower electronic states, in the DFT code (144 atoms): 41 s on one H100.", "PBEsol single point, with a search for lower electronic states, in the DFT code, 3 runs (144 atoms): 23 to 27 s each on one H200.", "PBEsol single point, with a search for lower electronic states, in the DFT code, 2 runs (144 atoms): 23 to 32 s each on one H100.", "RPBE single point, with a search for lower electronic states, in the DFT code, 3 runs (144 atoms): 22 to 28 s each on one H100.", "r²SCAN single point, with a search for lower electronic states, in the DFT code (144 atoms): 649 s on 16 vCPUs (AMD EPYC).", "RPBE single point, with a search for lower electronic states, in the DFT code, 2 runs (144 atoms): 23 to 30 s each on one H200."]}